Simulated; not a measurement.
{"formula": "Cs5SiAs3", "space_group": "Pnma", "property": "spin–orbit splittings at the band edges", "method": {"name": "r²SCAN with spin–orbit coupling", "program": "dft", "known_error": "In our tests on 11 semiconductors with no atom heavier than tellurium, r²SCAN's split-off energies were typically 5% under the measured ones (in Carrier and Wei, arXiv:cond-mat/0403409), while its gaps are usually too narrow, and its spin splittings have had only one test against measurement (Sakano et al., arXiv:1205.3005)."}, "notes": ["The bands, and so the gap, were made self-consistent with spin–orbit coupling, with no atom moved.", "The crystal has an inversion, which with time reversal keeps every level twofold, so no band's spins are split.", "Coordinates of k are in the reciprocal axes of the conventional cell."], "caution": "The crystal's structure or ground state is in some doubt; see the notes after the results.", "structure": {"cell": {"a": 14.36, "b": 6.036, "c": 15.711}, "sites": [["Cs", "4c", 0.0502, 0.25, 0.1586], ["Cs", "4c", 0.0643, 0.25, 0.455], ["Cs", "4c", 0.1231, 0.25, 0.6883], ["Cs", "4c", 0.2788, 0.25, 0.2986], ["Cs", "4c", 0.3554, 0.25, 0.5513], ["Si", "4c", 0.261, 0.25, 0.9353], ["As", "4c", 0.103, 0.25, 0.915], ["As", "4c", 0.3084, 0.25, 0.0742], ["As", "4c", 0.3665, 0.25, 0.8248]], "relaxed_in": "r²SCAN+rVV10", "starting_structure": "a measured one from the Crystallography Open Database"}, "values": {"r²SCAN_gap_without_the_coupling_eV": 0.98, "r²SCAN_gap_with_the_coupling_eV": 0.98, "valence_top_at": "near k = (0, 0, 0.25)", "conduction_bottom_at": "near k = (0, 0.46, 0)", "valence_spin_splitting_meV": 0, "valence_spin_splitting_coefficient_α_eV_Å": 0, "conduction_spin_splitting_meV": 0, "conduction_spin_splitting_coefficient_α_eV_Å": 0}, "ground_state": {"method": "r²SCAN+rVV10", "program": "dft", "energy_above_hull_meV_per_atom": 0, "magnetic_order": "none"}, "notes_on_the_results": {"notes": ["Without the coupling, neither edge is a threefold level that lies clear of the other bands, so no split-off energy is given.", "The remaining notes are on the crystal's structure and ground state.", "At its size, the gap in r²SCAN+rVV10 is typically 20 to 40% too narrow, by our tests, and can be under half the real one."]}, "run_times": {"this_property": ["r²SCAN single point (36 atoms, 8 k-points): 30 s on 4 vCPUs (AMD EPYC).", "r²SCAN single point (36 atoms, 36 k-points): 22 s on 16 vCPUs (AMD EPYC).", "r²SCAN single point with band energies, 3 runs (36 atoms, 8 k-points): from 17 s (bands at 25 k-points) to 30 s (bands at 21 k-points) on 16 vCPUs (AMD EPYC), summing to 75 s.", "r²SCAN+SOC single point with band energies (36 atoms, 8 k-points, with a search for the band edges over many further k-points): 85 s on 16 vCPUs (AMD EPYC).", "Together these used 51 vCPU-minutes."]}}